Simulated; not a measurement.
{"formula": "BaInGaF6", "space_group": "P3m1", "property": "band gap", "method": {"name": "HSE06, without phonons or spin–orbit coupling, but for the values that name the coupling", "program": "dft", "known_error": "In our tests on ten ionic halides to which it gave 4 to 6 eV, HSE06 was 1.1 to 2.6 eV narrower than the measured band gap."}, "structure": {"cell": {"a": 5.736, "c": 4.709}, "sites": [["Ba", "1a", 0, 0, 0], ["In", "1b", "1/3", "2/3", 0.4682], ["Ga", "1c", "2/3", "1/3", 0.6732], ["F", "3d", 0.5093, 0.4907, 0.9032], ["F", "3d", 0.8302, 0.1698, 0.4653]], "relaxed_in": "r²SCAN", "starting_structure": "a calculated one from the Alexandria database"}, "values": {"band_gap_eV": 4.81, "gap_type": "indirect", "valence_top_at": "H", "conduction_bottom_at": "M", "least_direct_gap_eV": 5.13, "least_direct_gap_at": "M", "band_gap_with_spin_orbit_eV": 4.8}, "ground_state": {"method": "r²SCAN", "program": "dft", "energy_above_hull_meV_per_atom": 43, "band_gap_eV": 4.15, "magnetic_order": "none"}, "notes_on_the_results": {"notes": ["The gap with spin–orbit coupling is HSE06's, less the 0.01 eV that the coupling takes from the gap in r²SCAN on this structure."]}, "run_times": {"this_property": ["HSE06 single point (9 atoms, 48 k-points): 9 s on 16 vCPUs (AMD EPYC).", "r²SCAN+SOC single point with band energies (9 atoms, 80 k-points, with a search for the band edges over many further k-points): 12 s on 16 vCPUs (AMD EPYC).", "Together these used 5.6 vCPU-minutes.", "Of these, the runs added for a study of the band edges with spin–orbit coupling (methods run: r²SCAN+SOC) used 3.2 vCPU-minutes.", "A calculation may also rest on runs that weren't added for it."]}}